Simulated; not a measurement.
{"formula": "CeClF3", "space_group": "C2/m", "property": "effective masses", "method": {"name": "r²SCAN without spin–orbit coupling or phonons, as the bare bands' conductivity masses, averaged over each edge's carriers at 300 K", "program": "The DFT code and BoltzTraP2 26.3.1"}, "notes": ["A carrier's mass is the harmonic mean over directions.", "The distance to the next band is the least at one k-point, among the states within 0.1 eV of the edge.", "A density-of-states mass gives the effective density of states at 300 K, and can lie under the conductivity mass where a band isn't parabolic.", "Values are capped at 50 mₑ. A heavier mass is only rough, and the interpolation's noise can make it far too light.", "Coordinates of k are in the reciprocal axes of the conventional cell.", "The remaining notes are on the crystal's structure and ground state.", "The gap of a halide in r²SCAN is typically 25 to 35% too narrow, by our tests."], "caution": "Some of these results are doubtful; see the notes after them.", "structure": {"cell": {"a": 10.115, "b": 6.95, "c": 6.633, "beta": 130.7}, "sites": [["Ce", "4i", 0.2291, 0, 0.1005], ["Cl", "4i", 0.4331, 0, 0.6657], ["F", "4i", 0.0549, 0, 0.226], ["F", "8j", 0.2229, 0.1915, 0.8014]], "relaxed_in": "r²SCAN", "starting_structure": "a calculated one from the Alexandria database"}, "values": {"electron_mass_mₑ": "over 50", "electron_masses_by_direction_mₑ": {"at 6° from a": 36, "along b": "over 50", "at 6° from the normal to the ab plane": "over 50"}, "electron_density_of_states_mass_mₑ": 31, "effective_density_of_conduction_states_at_300_K_per_cm3": 4.4e+21, "conduction_bottom_at": "Γ", "distance_to_the_next_conduction_band_eV": 0.0, "hole_mass_mₑ": 2.6, "hole_masses_by_direction_mₑ": {"along c": 0.96, "normal to the bc plane": 16, "along b": 20}, "hole_density_of_states_mass_mₑ": 5.3, "effective_density_of_valence_states_at_300_K_per_cm3": 3e+20, "valence_top_at": "Γ", "distance_to_the_next_valence_band_eV": 0.21}, "ground_state": {"method": "r²SCAN", "program": "dft", "energy_above_hull_meV_per_atom": 56, "magnetic_order": "none"}, "notes_on_the_results": {"notes": ["Electrons, whose edge lies at Γ: 36.0 mₑ at 6° from a, 58 along b and 160 at 6° from the normal to the ab plane, with a harmonic mean of 58. Their density-of-states mass, with all bands and valleys, is 31.1 mₑ. At the edge's own wavevector, the next band lies 0.11 eV higher. Among the states within 0.1 eV of the edge, that vertical distance falls to zero.", "With spin–orbit coupling the conduction bottom is at a point near k = (0.11, 0, −0.25), so the electrons' masses may differ from these.", "The gap of these bands, 1.27 eV, is well under HSE06's with spin–orbit coupling, 2.36, so their edges may be other states than the real ones, or have other shapes.", "The conduction band may be cerium's 4f, which r²SCAN misplaces."], "on_the_method": {"known_error": "We have no test on bands as narrow as its electrons', whose masses depend strongly on the functional, and whose real carriers often hop as small polarons."}}, "run_times": {"this_property": ["r²SCAN single point with band energies (10 atoms, 60 k-points, bands at 88 k-points): 22 s on 4 vCPUs (Intel Xeon).", "r²SCAN single point with band energies, 4 runs (10 atoms, 60 k-points): from 12 s (bands at 263 k-points) to 33 s (bands at 320 k-points) on 16 vCPUs (Intel Xeon), summing to 89 s.", "BoltzTraP2, band interpolation and Boltzmann transport (10 atoms, 17 bands, 611 irreducible k-points): 18 s on 4 vCPUs (AMD EPYC).", "Together these used 26 vCPU-minutes."]}}